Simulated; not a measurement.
{"formula": "LaF3", "space_group": "Pmmn", "property": "refractive index and optical absorption", "method": {"name": "r²SCAN by independent particles, moved to HSE06's gap, without excitons, local fields, phonons or spin–orbit coupling", "program": "dft", "known_error": "In our tests on 54 crystals with direct gaps over 1.2 eV, it missed the refractive index measured below the gap by 3% on average, while Abbe numbers were about a quarter too high, and absorption near the edge was often only half the measured."}, "notes": ["r²SCAN misplaces the f levels of La, so the transitions from or to them are unreliable.", "The onsets rest on HSE06's gap, which is too narrow in such halides, and leave out excitons, which lower a real edge and so take back part of that error. In our tests on five, that gap lay from 1.5 eV under the measured edge of absorption to 0.3 above it.", "The remaining notes are on the crystal's structure and ground state.", "The gap of a halide in r²SCAN is typically 25 to 35% too narrow, by our tests."], "caution": "The crystal's structure or ground state is in some doubt; see the notes after the results.", "values": {"refractive_index_at_long_wavelengths": 1.64, "electronic_permittivity": 2.7, "refractive_index_at_589_nm": 1.65, "refractive_index_at_589_nm_by_polarisation": {"along a": 1.67, "along b": 1.65, "along c": 1.64}, "birefringence_at_long_wavelengths": 0.023, "birefringence_at_589_nm": 0.024, "abbe_number": 96, "onset_of_direct_absorption_at_1_per_μm_eV": 9.13, "onset_above_band_gap_eV": 0.34, "onset_of_direct_absorption_at_10_per_μm_eV": 9.34, "direct_absorption_at_589_nm_per_μm": 0, "efficiency_of_an_ideal_solar_cell_0.5_μm_thick_by_direct_absorption_percent": 0.0}, "measured": ["Measured on LaF3 (P-3c1): refractive index 1.615 (single crystal, at 442 nm, 300 K).", "Measured on LaF3 (P-3c1): refractive index 1.615 (single crystal, at 442 nm, in the basal plane, 300 K).", "Measured on LaF3 (P-3c1): refractive index 1.6118 (at 404.65 nm, along c).", "Measured on LaF3 (P-3c1): refractive index 1.6 (approximate).", "Measured on LaF3 (hexagonal, P-3c1): refractive index 1.606 (at 546.07 nm, in the basal plane).", "Measured on LaF3 (P-3c1): refractive index 1.597 (at 589 nm, along c).", "Measured on LaF3 (P-3c1): refractive index 1.592 (single crystal, at 1064 nm, 300 K).", "Measured on LaF3 (P-3c1): refractive index 1.6 (single crystal, at 1064 nm, in the basal plane).", "Measured on LaF3 (P-3c1): refractive index 1.6095 (at 435.83 nm, along c)."], "structure": {"origin_choice": 2, "cell": {"a": 4.149, "b": 5.262, "c": 4.642}, "sites": [["La", "2a", 0.25, 0.25, 0.224], ["F", "2b", 0.25, 0.75, 0.116], ["F", "4e", 0.25, 0.0031, 0.6715]], "relaxed_in": "r²SCAN", "starting_structure": "a calculated one from the Materials Project"}, "ground_state": {"method": "r²SCAN", "program": "dft", "energy_above_hull_meV_per_atom": 95, "magnetic_order": "none"}, "notes_on_the_results": {"notes": ["Every transition is moved up by 2.53 eV, which makes the least direct gap 8.80 eV, as in HSE06. That is also its band gap, to within 0.02 eV.", "The transition across r²SCAN's least direct gap, at Γ, is forbidden or nearly so: its Kane energy 2|p|²/m is under 0.01 eV. No transition at that point up to 3.0 eV higher has a mean Kane energy of 1 eV.", "Direct absorption that is under 1 per μm, but can still matter in a thick piece, begins at the least direct gap of 8.80 eV.", "Some polarisation reaches 1 per μm at 9.07 eV, and at 9.22 eV all of them do, a spread of 0.15 eV. By axis, it is first reached at 9.07 eV along a, 9.13 eV along b and 9.22 eV along c.", "Up to 16 eV, the mean ε₂, smoothed, has peaks of 1.9 at 9.7 eV and 4.9 at 12.7 eV.", "The remaining notes are on the crystal's structure and ground state.", "The crystal lies 95 meV per atom above another structure of this formula, a measured one (COD 9017319) in space group P-3c1."]}, "run_times": {"this_property": ["HSE06 single point with band energies, 2 runs (8 atoms, 54 k-points): 7 s (bands at 1 k-point) and 9 s (bands at 6 k-points) on 16 vCPUs (AMD EPYC).", "r²SCAN single point with independent-particle optics, 2 runs (8 atoms, 160 k-points): 10 s (1 k-point for the optics, 41 empty bands) and 88 s (49 empty bands) on 4 vCPUs (AMD EPYC).", "Together these used 11 vCPU-minutes."]}}